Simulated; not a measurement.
{"formula": "SnH3SBr3", "space_group": "Pmc2_1", "property": "band gap", "method": {"name": "HSE06, without phonons or spin–orbit coupling, but for the values that name the coupling", "program": "dft", "known_error": "In our tests on 150 semiconductors to which it gave 1 to 4 eV, HSE06 missed the measured gap by 0.3 eV on average, and was up to about 1 eV too narrow in ionic ones."}, "notes": ["The change that spin–orbit coupling makes to the gap is from HSE06 made self-consistent with it.", "If this is a halide perovskite, its gap with the coupling is far too narrow: in our tests by 0.5 eV with germanium, and in static cubic cells by 1.1 to 2.1 with tin and 1.5 with lead.", "Coordinates of k are in the reciprocal axes of the conventional cell."], "values": {"band_gap_eV": 1.39, "gap_type": "direct", "valence_top_at": "zone-boundary point k = (0.5, 0, 0)", "conduction_bottom_at": "zone-boundary point k = (0.5, 0, 0)", "least_direct_gap_eV": 1.39, "band_gap_with_spin_orbit_eV": 1.22, "gap_type_with_spin_orbit": "indirect, but nearly direct", "least_direct_gap_with_spin_orbit_eV": 1.23}, "structure": {"cell": {"a": 5.836, "b": 7.977, "c": 8.112}, "sites": [["Sn", "2a", 0, 0.222, 0], ["H", "2b", 0.5, 0.2393, 0.2668], ["H", "4c", 0.3274, 0.4188, 0.3811], ["S", "2b", 0.5, 0.3104, 0.424], ["Br", "2a", 0, 0.0874, 0.348], ["Br", "2a", 0, 0.4479, 0.7243], ["Br", "2b", 0.5, 0.2154, 0.9949]], "relaxed_in": "r²SCAN+rVV10", "starting_structure": "a calculated one from the Alexandria database"}, "ground_state": {"method": "r²SCAN+rVV10", "program": "dft", "energy_above_hull_meV_per_atom": 25, "band_gap_eV": 1.09, "band_gap_with_spin_orbit_eV": 0.92, "magnetic_order": "none"}, "notes_on_the_results": {"notes": ["The remaining notes are on the crystal's structure and ground state.", "The crystal's relaxation began in space group Pc with 16 atoms in the primitive cell, and ended within 0.03 Å of the higher symmetry of space group Pmc2_1.", "The crystal's strongest bonds, judged by their lengths, formed chains before its relaxation, and now form a three-dimensional network."]}, "run_times": {"this_property": ["HSE06 single point with band energies (16 atoms, 54 k-points, bands at 3 k-points): 24 s on 32 vCPUs (Intel Xeon).", "HSE06 single point with band energies (16 atoms, 12 k-points, bands at 2 k-points): 7 s on 16 vCPUs (AMD EPYC).", "HSE06+SOC single point with band energies (16 atoms, 12 k-points, bands at 2 k-points): 86 s on 16 vCPUs (Intel Xeon).", "Together these used 38 vCPU-minutes."]}}